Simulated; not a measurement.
{"formula": "SrZnOS", "space_group": "Pnma", "property": "electric field gradients and quadrupole couplings", "method": {"name": "r²SCAN", "program": "dft", "known_error": "In our tests on 74 crystals, 83 quadrupole couplings of various elements lay typically 10% from the measured ones, and within 25% four times in five, though small ones can be far off."}, "notes": ["The gradients are for atoms at rest. Vzz is the tensor's principal value of largest size. A coupling is the size of eQVzz/h, for the isotope's tabulated quadrupole moment Q (Stone, IAEA, INDC(NDS)-0833, 2021).", "The remaining notes are on the crystal's structure and ground state.", "The gap in r²SCAN is typically 20 to 30% too narrow, by our tests."], "caution": "Some of these results are doubtful; see the notes after them.", "structure": {"cell": {"a": 5.969, "b": 3.916, "c": 13.347}, "sites": [["Sr", "4c", 0.2527, 0.25, 0.0989], ["Zn", "4c", 0.3234, 0.25, 0.8174], ["O", "4c", 0.1527, 0.25, 0.6954], ["S", "4c", 0.2549, 0.25, 0.4164]], "relaxed_in": "r²SCAN", "starting_structure": "a calculated one from the Open Quantum Materials Database"}, "values": {"sites": {"Sr": {"Vzz_1e21_V_per_m2": 7.09, "asymmetry": 0.61, "isotope": "87Sr", "quadrupole_coupling_size_MHz": 52.3, "highest_NQR_line_MHz": 8.44}, "Zn": {"Vzz_1e21_V_per_m2": -5.91, "asymmetry": 0.37, "Vzz_axis": "at 23° to its shortest bond (to O)", "isotope": "67Zn", "quadrupole_coupling_size_MHz": 17.4, "highest_NQR_line_MHz": 5.1}, "O": {"Vzz_1e21_V_per_m2": 6.69, "asymmetry": 0.63, "isotope": "17O", "quadrupole_coupling_size_MHz": 4.14, "highest_NQR_line_MHz": 1.17}, "S": {"Vzz_1e21_V_per_m2": -5.29, "asymmetry": 1.0, "isotope": "33S", "quadrupole_coupling_size_MHz": 8.88, "highest_NQR_line_MHz": 5.13}}}, "ground_state": {"method": "r²SCAN", "program": "dft", "energy_above_hull_meV_per_atom": 9, "magnetic_order": "none"}, "notes_on_the_results": {"notes": ["Where the asymmetry is near 1, Vzz's sign and axis say little.", "The remaining notes are on the crystal's structure and ground state.", "The crystal lies 9 meV per atom above another structure of this formula, one from OQMD in space group P6_3mc."]}, "run_times": {"this_property": ["r²SCAN single point with electric field gradients (16 atoms, 140 k-points): 18 s on 4 vCPUs (AMD EPYC)."]}}